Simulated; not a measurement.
{"formula": "GeTe", "space_group": "R3m", "property": "a dopant's or impurity's charge states, levels and formation energy", "of": {"defect": "W on Ge's site"}, "series": ["Guests on Ge's site in GeTe (R3m)", "W on Ge's site in different crystals"], "results": {"r²SCAN+rVV10": {"method": {"name": "r²SCAN+rVV10 supercell at one k-point, searched from several starting structures in PBEsol, corrected for its size, and set against HSE06's band edges, with the energies of the states that are stable or nearly so from a larger supercell of 100 atoms at four k-points", "program": "VASP 6.6.1 for the supercells and the alignment of the band edges, and our DFT code for the host's permittivities, gap in HSE06 and competing phases, with our own scripts for the search, the relaxations and the size correction", "known_error": "As it's run here, against 33 measured levels of 4d and 5d metals on a site (21 in Si or Ge), this method was 0.18 eV off on average, or 14% of the gap (35% at worst), and mostly too high, where guessing mid-gap is 26% off. Any that it didn't find in the gap (5) count as at its edge. That passed our mark. For impurities of all sorts it missed our pass mark in Ge, since it lacked over a fifth of the levels and it often mistook the change from one guest to another: 29 levels were 24% of the gap off on average, and mostly too high. The tests of the method as it's run here weren't blind: the calculation, and our rules for which values count, were refined after results on those cases had been seen, though nothing was fitted to them. Formation energies were checked only for 8 interstitial 3d metals in Si, and were 0.43 eV (16%) from measured ones on average, and mostly too low.", "formation_energies": "They are VASP's, all lowered by 0.05 eV, which is our DFT code's difference from it on single points at a charge of +1, each with its own elements. That is because VASP's PAW files here are lighter."}, "values": {"host_band_gap_in_HSE06_eV": 0.72, "stable_charges": null, "transition_levels": [{"charges": "+1/0", "above_valence_band_eV": null, "below_conduction_band_eV": null}], "formation_energy_with_fermi_level_at_valence_band_top_eV": {"+4": 3.0, "+3": 2.73, "+2": 2.37, "+1": 2.15, "0": null}, "formation_energy_with_fermi_level_in_mid_gap_eV": 2.51, "growth_for_these_energies": {"favours_the_defect": "most", "chemical_potentials_from_elements_at_0_K_eV": {"W": -0.17, "Ge": 0.0}, "in_equilibrium_with": ["elemental Ge", "solid WTe₂ from the Materials Project"]}, "unpaired_electrons": {"+1": 3}}, "bader_charges": {"method": "Bader's partition of r²SCAN+rVV10's density in our DFT code, on VASP's structures and spins, in units of e. They are usually much smaller than formal charges.", "by_the_cell's_charge": {"+1": {"guest": 0.86, "atom_that_it_replaces": 0.39, "nearest_neighbours": [{"element": "Te", "count": 6, "mean_charge": -0.43, "in_the_perfect_crystal": -0.39}]}, "−2": {"guest": 0.56, "atom_that_it_replaces": 0.39, "nearest_neighbours": [{"element": "Ge", "count": 2, "mean_charge": 0.12, "in_the_perfect_crystal": 0.39}, {"element": "Te", "count": 6, "mean_charge": -0.45, "in_the_perfect_crystal": -0.39}]}}}, "second_code": {"method": "Our DFT code repeated the stable states in r²SCAN+rVV10 as single points on VASP's structures and spins, with its own PAW files and its own energies of the elements. It then searched each for a lower electronic state, with the spin free and the atoms held. The structures, the band edges, any change in a larger supercell and any hydrogen-like estimate are taken from the first calculation, so those aren't checked.", "formation_energy_from_the_elements_in_mid_gap": {"VASP_eV": 2.4, "dft_eV": 2.34, "difference_as_percent": -2.3}, "search_by_charge": {"+1": "It found no state more than 0.05 eV lower.", "−2": "It found no state more than 0.05 eV lower."}}}, "HSE06": {"method": {"name": "HSE06 supercell at one k-point, with the atoms relaxed from where r²SCAN+rVV10 left them after a search in PBEsol, and corrected for its size, with r²SCAN+rVV10's changes of energy in a larger supercell of 100 atoms at four k-points", "program": "Our DFT code, after the semilocal runs in VASP 6.6.1, with our own scripts for the search, the relaxations and the size correction", "known_error": "As it's run here, against 33 measured levels of 4d and 5d metals on a site (21 in Si or Ge), this method was 0.12 eV off on average, or 10% of the gap (32% at worst), and mostly too high, where guessing mid-gap is 26% off. Any that it didn't find in the gap (6) count as at its edge. That passed our mark. For impurities of all sorts it missed our pass mark in Ge, since it lacked over a fifth of the levels and it often mistook the change from one guest to another: 30 levels were 24% of the gap off on average, and mostly too high. The tests of the method as it's run here weren't blind: the calculation, and our rules for which values count, were refined after results on those cases had been seen, though nothing was fitted to them."}, "values": {"host_band_gap_eV": 0.72, "stable_charges": [1, 0], "further_charges_may_be_stable": true, "transition_levels": [{"charges": "+1/0", "above_valence_band_eV": null, "below_conduction_band_eV": null}]}}, "DD-RSH-CAM": {"method": {"name": "DD-RSH-CAM supercell at one k-point, with the atoms relaxed from where r²SCAN+rVV10 left them after a search in PBEsol, and corrected for its size, with r²SCAN+rVV10's changes of energy in a larger supercell of 100 atoms at four k-points", "program": "Our DFT code, after the semilocal runs in VASP 6.6.1, with our own scripts for the search, the relaxations and the size correction", "known_error": "As it's run here, against 31 measured levels of 4d and 5d metals on a site (21 in Si or Ge), this method was 0.17 eV off on average, or 13% of the gap (32% at worst), and mostly too high, where guessing mid-gap is 25% off. Any that it didn't find in the gap (6) count as at its edge. That passed our mark. It gave no value for 2 more. For impurities of all sorts it missed our pass mark in Ge, since it lacked over a fifth of the levels and it often mistook the change from one guest to another: 30 levels were 23% of the gap off on average, and mostly too high. The tests of the method as it's run here weren't blind: the calculation, and our rules for which values count, were refined after results on those cases had been seen, though nothing was fitted to them."}, "values": {"host_band_gap_eV": 0.54, "stable_charges": [1, 0], "further_charges_may_be_stable": true, "transition_levels": [{"charges": "+1/0", "above_valence_band_eV": null, "below_conduction_band_eV": null}]}}}, "agreement": "The functionals HSE06 and DD-RSH-CAM agree that this defect can turn positive (a donor level), and that it is stable at a charge of +1 and 0. A level counts here however deep it is, and needn't dope the crystal. Further charges may be stable in each. The defect has no settled list of charges in r²SCAN+rVV10. No level has a value in two of them. Levels that aren't settled in r²SCAN+rVV10, HSE06 and DD-RSH-CAM are left out of this comparison, and may differ more. These results aren't independent: the hybrids start from r²SCAN+rVV10's structures and spins, or from each other's, and try no other charge, and r²SCAN+rVV10 takes HSE06's band edges.", "formation_energy_from_the_elements_in_mid_gap": {"about": "The guest comes from its element at 0 K, and any atom that it replaces returns to its own, so no compound limits their chemical potentials. The Fermi level is in the middle of HSE06's gap, and each method has its own lowest charge there. The elements have r²SCAN's structures and magnetic orders in each method, but for weak moments and moves worth under 0.05 eV, and any change that r²SCAN found in a larger supercell is added in each. Unless it's noted otherwise, the r²SCAN and rev-vdW-DF2 values are VASP's, shifted by our DFT code's difference from it on single points in r²SCAN. The HSE06 value comes from the same code and supercells as its levels, with no dispersion forces. The rev-vdW-DF2 value comes from single points in VASP on r²SCAN's structures and spins, at each charge within 0.5 eV of the lowest in r²SCAN. HSE06's and rev-vdW-DF2's formation energies haven't been checked against measurements.", "r²SCAN+rVV10": {"program": "VASP, shifted towards our DFT code", "charge": 1, "energy_eV": 2.34}, "HSE06": {"no_value": "It isn't settled in this method."}, "rev-vdW-DF2": {"program": "VASP, shifted towards our DFT code", "charge": 1, "energy_eV": 2.89}, "agreement": {"on_the_sign": "they agree", "spread_eV": 0.55, "spread_as_percent_of_the_mean_size": 21}}, "explaining_quantities": {"about": "These are for the first supercell, and the charges that came out stable, except those whose energy is only an estimate. Each functional relaxes from the last one's structure, and stops once it's predicted to gain under 8 meV more (16 in r²SCAN, after its first step), so distances may be a few hundredths of an Å off its own minimum, or still the last one's. One k-point can split bonds that should be equal, by as much as 6% for a soft centre in a narrow gap, and so a splitting of that size doesn't show a real distortion. A guest's move off its site may be false too. Orbitals are Kohn–Sham ones at the supercell's one k-point, which misses the band edges, and count from that functional's own valence-band top with no correction for the cell's charge, so they aren't transition levels. The nearest atoms needn't all be bonded.", "host_band_edges_on_r²SCAN+rVV10's_structure_with_the_mean_potentials_aligned": {"r²SCAN+rVV10": {"valence_band_top_eV": 0.0, "conduction_band_bottom_eV": 0.52}, "HSE06": {"valence_band_top_eV": -0.11, "conduction_band_bottom_eV": 0.61}}, "host_static_permittivity_in_r²SCAN_principal_values": [39.2, 105.8, 105.8], "r²SCAN+rVV10": {"moments_and_shares": "within VASP's atomic spheres", "nearest_atoms_of_the_replaced_atom_Å": {"Te": [2.8, 2.86, 2.86, 3.17, 3.18, 3.23]}, "by_charge": {"+1": {"is_settled": false, "nearest_atoms_Å": {"Te": [2.79, 2.79, 2.79, 2.88, 2.88, 2.91]}, "guest_off_its_site_Å": 0.29, "largest_move_of_a_host_atom_Å": 0.24, "the_cell's_moment_μB": 3, "moment_on_the_guest_μB": 2.35, "highest_filled_orbital": {"eV": -0.24, "percent_on_the_guest": 33}, "lowest_empty_orbital": {"eV": 0.64, "percent_on_the_guest": 18}}, "-2": {"is_settled": false, "nearest_atoms_Å": {"Ge": [2.64, 2.65], "Te": [2.81, 2.81, 2.89, 2.94, 2.94, 3.12]}, "guest_off_its_site_Å": 0.69, "largest_move_of_a_host_atom_Å": 1.0, "the_cell's_moment_μB": 0, "highest_filled_orbital": {"eV": 0.08, "percent_on_the_guest": 51}, "lowest_empty_orbital": {"eV": 0.67, "percent_on_the_guest": 19}}}}, "HSE06": {"moments_and_shares": "Hirshfeld's and Voronoi's, in our DFT code", "nearest_atoms_of_the_replaced_atom_Å": {"Te": [2.8, 2.86, 2.86, 3.18, 3.18, 3.23]}, "by_charge": {"+1": {"is_settled": false, "nearest_atoms_Å": {"Te": [2.8, 2.81, 2.81, 2.88, 2.88, 2.9]}, "guest_off_its_site_Å": 0.3, "largest_move_of_a_host_atom_Å": 0.22, "the_cell's_moment_μB": 3, "moment_on_the_guest_μB": 2.36, "highest_filled_orbital": {"eV": -0.35, "percent_on_the_guest": 15}, "lowest_empty_orbital": {"eV": 0.92, "percent_on_the_guest": 9}}}}, "DD-RSH-CAM": {"moments_and_shares": "Hirshfeld's and Voronoi's, in our DFT code", "nearest_atoms_of_the_replaced_atom_Å": {"Te": [2.81, 2.87, 2.87, 3.17, 3.17, 3.22]}, "by_charge": {"+1": {"is_settled": false, "nearest_atoms_Å": {"Te": [2.8, 2.81, 2.81, 2.88, 2.89, 2.91]}, "guest_off_its_site_Å": 0.28, "largest_move_of_a_host_atom_Å": 0.22, "the_cell's_moment_μB": 3, "moment_on_the_guest_μB": 2.36, "highest_filled_orbital": {"eV": -0.36, "percent_on_the_guest": 14}, "lowest_empty_orbital": {"eV": 0.7, "percent_on_the_guest": 10}}}}}, "structure": {"host": {"relaxed_in": "r²SCAN+rVV10", "relaxed_by": "our DFT code", "cell": {"a": 4.171, "c": 10.808}, "sites": [["Ge", "3a", 0, 0, 0], ["Te", "3a", 0, 0, 0.4678]], "starting_structure": "a calculated one from the Materials Project"}, "defect_in_r²SCAN+rVV10": {"supercell_vectors_Å": [[0.0, 0.0, -10.808], [10.428, 6.021, -3.603], [0.0, -12.042, -3.603]], "the_16_nearest_atoms_from_the_guest_by_charge_Å": {"+1, not settled": [["Te", 0.04, 2.29, 1.59], ["Te", 2.01, -1.11, 1.59], ["Te", -1.95, -1.12, 1.66], ["Te", 0.01, -2.29, -1.75], ["Te", -1.97, 1.16, -1.75], ["Te", 1.99, 1.15, -1.79], ["Ge", 2.06, -1.22, -3.34], ["Ge", -0.03, 2.4, -3.34], ["Ge", -2.11, -1.22, -3.36], ["Ge", -2.11, 3.59, 0.27], ["Ge", 2.06, -3.62, 0.27], ["Ge", 4.17, 0.0, 0.25], ["Ge", 2.09, 3.61, 0.25], ["Ge", -2.1, -3.62, 0.27], ["Ge", -4.19, -0.01, 0.27], ["Ge", 2.07, 1.2, 3.9]], "-2, not settled": [["Ge", 2.64, -0.13, 0.08], ["Ge", 1.21, 2.35, 0.08], ["Te", 1.33, -1.55, 1.92], ["Te", -0.68, 1.93, 1.92], ["Te", 1.43, 0.83, -2.37], ["Te", -0.38, -2.38, -1.69], ["Te", -2.25, 0.86, -1.69], ["Te", -2.36, -1.36, 1.52], ["Ge", 1.44, 0.83, 3.84], ["Ge", 1.58, -1.65, -3.59], ["Ge", -0.64, 2.2, -3.59], ["Ge", -2.76, 3.32, 0.21], ["Ge", 1.5, -4.05, 0.2], ["Ge", -2.55, -1.47, -3.32], ["Te", 3.69, 2.13, 1.91], ["Ge", -4.7, -0.33, 0.19]]}}}, "notes": {"on all the methods": ["Charges from +4 to −2 were calculated, in a supercell of 50 atoms whose images lie 10.8 Å apart. There, at one mean-value k-point, away from Γ, VASP relaxed 77 defect structures with PBEsol, and then, with r²SCAN+rVV10, the best at each charge that the defect held. A relaxation stops, often at its first step in the second functional, once it is predicted to gain under 4 meV more in the first or 8 meV in the second (16 after its first step), and that gain is counted. One that runs out of steps may have up to 50 meV left. The size correction (after Kumagai and Oba) uses a static permittivity of 39 to 106 by axis. Of the structures in PBEsol, 36 began from random distortions, at charges of +2, +1, 0, −1 and −2. Where PBEsol left other forms near the best there, the lowest few were relaxed in r²SCAN+rVV10 too. Last, six in PBEsol began from the best structure of a nearby charge. That stage found no clearly lower state that is counted.", "Only the nearest neighbours are listed, so longer bonds may be left out.", "Every value leaves out spin–orbit coupling, which in r²SCAN+rVV10 narrows the host's gap by 0.10 eV (20%). It is strong in the 5d shell of W, so any level or spin that involves that shell is less sure.", "The host was relaxed with its symmetry kept. On a coarser k-mesh that both codes took, VASP's gap with the supercell's PAW files differs from our DFT code's in HSE06 by −0.020 eV (−2.7%), and in DD-RSH-CAM by +0.030 eV (+5.5%).", "DD-RSH-CAM's share of exact exchange comes from the electronic permittivity in r²SCAN, and wasn't made self-consistent. Fitted to the screening in the random-phase approximation on r²SCAN's bands, its inverse range is 1.21 Å⁻¹.", "The search can still miss a lower structure. In 91 settled defects of a random sample, twelve further random starting structures at each charge that they held lowered the least energy at some Fermi level by over 0.1 eV in 11, in r²SCAN's first supercell. The median of those falls was 0.4 eV (17% of the gap), and the largest 1.9 eV. Counting unstable charges too, 27 of 424 states fell by over 0.1 eV. This record's values include no such further random structures.", "To scale any error here, 0.1 eV is 14% of this crystal's gap in HSE06. The tests and other runs of ours that the methods' notes cite mostly used earlier builds of the programs."], "on r²SCAN+rVV10": ["Aligned by the mean electrostatic potential, HSE06's valence-band top lies 0.11 eV below r²SCAN+rVV10's, and its conduction-band bottom 0.09 eV above r²SCAN+rVV10's, whose gap is 0.52 eV with the supercell's settings. Unless it is said below, a deep level stays put while those edges move, so its depth changes by that edge's shift.", "With r²SCAN+rVV10, VASP also relaxed the states that are stable or nearly so in a larger supercell, of 100 atoms whose images lie 14.0 Å apart, and corrected them likewise. That changed their energies by −0.17 eV at +2, −0.18 eV at +1, −0.13 eV at 0, +0.03 eV at −1 and −0.03 eV at −2. In that cell they and the perfect crystal were last relaxed with four k-points in place of one, which by itself changed their energies by up to 0.20 eV, except that a state with a trapped or a widely spread carrier kept one, and takes that change from a state without it. One k-point had distorted the perfect crystal there, by 0.06 Å (root mean square), which the four undid. The first supercell keeps such a distortion, of 0.04 Å in r²SCAN+rVV10, so its structures are less sure. The results include those changes, while the structures and the relaxation that follows a capture are the first cell's. Any other charge takes the change of the nearest one that was repeated. Counting from the valence-band top, the first cell alone gave (+1/−2) unsettled at 0.66 eV. A still larger cell might move the formation energy by up to as much again, either way.", "Where one more hole or electron leaves the structure and the other spins much as they were, the number of such carriers that are taken to move with their band edge grows by at most one, and beyond the stable charges it doesn't fall. ", "The level (+1/0) isn't given: a further electron may well be held like the one before it, but this method can't show how deeply.", "At a charge of +1, with three unpaired electrons and 81% of the atoms' spin on one W, it has 6 Te at 2.79 to 2.91 Å, where Ge had 6 Te at 2.81 to 3.23 Å, and lies 0.3 Å off the site. At a charge of −2, it has 2 Ge at 2.64 Å and 6 Te at 2.81 to 3.12 Å, where Ge had 6 Te at 2.81 to 3.23 Å, and lies 0.7 Å off the site, and 2 Ge atoms have moved 1.0 Å towards the defect's site.", "The following capture's numbers are only for information, and aren't settled, since the energy of one of its two charges isn't. At a charge of −2 the defect can capture a hole from the valence-band top, which frees 0.40 eV. The atoms then move, by 3.2 amu^½ Å in mass-weighted distance, and give 0.13 eV to phonons, so the emission peaks at 0.27 eV. By the forces that set off that motion, the phonons' mean energy is 16 meV, and so the Huang–Rhys factor is 8.2. That makes the band 0.11 eV wide at half its height in the cold, and 0.20 eV at 300 K. The two states' parabolas cross 0.15 eV up, which is the classical barrier to capture without light. Any error in HSE06's gap passes into these energies. This capture is at the level (−1/−2), 0.40 eV above the valence-band top and 0.32 eV below the conduction-band bottom. That isn't among the levels above, since the state at a charge of −1 misses being stable by 0.31 eV where it comes nearest. In that state, with one unpaired electron and 77% of the atoms' spin on one W, it has 2 Ge at 2.74 Å and 6 Te at 2.80 to 3.07 Å, where Ge had 6 Te at 2.81 to 3.23 Å, and lies 0.6 Å off the site, and 2 Ge atoms have moved 0.9 Å towards the defect's site.", "Where W has a partly filled d or f shell, its levels are less sure, since r²SCAN misplaces such a shell.", "These further numbers aren't settled. By r²SCAN+rVV10's own states, at +4, +3, +2, +1, 0, −1 and −2, (+1/−2) lies 0.01 eV below the conduction-band bottom, and (+1/0) lies 0.20 eV inside the conduction band. A carrier in a wide orbital is counted from its band edge there, and moves with it from r²SCAN to HSE06. The energy of so spread an electron depends on the cell. At its one k-point, the perfect crystal's lowest empty level lies 0.34 eV above the conduction-band bottom.", "Whether a charge more negative than 0 is stable isn't known, since that turns on an energy that this method can't give.", "These numbers aren't settled, and are only for information. The charges that came out stable are +1 and −2. With the Fermi level at the valence-band top, the formation energy came out at 2.87 eV or less at a charge of 0, 3.88 eV at −1 and 4.28 eV at −2. A bound isn't a run's energy, but that of the next charge with a weakly bound carrier added. Counted from the valence-band top, the runs put the level (+1/−2) at 0.71 eV.", "At a charge of +4, +3 and +2, where it isn't stable, the last carriers may be the band's own, which only so small a cell holds near the defect.", "The chemical potentials rest on energies at 0 K in r²SCAN+rVV10, by our DFT code, of the elements, the host and any competing phases, each relaxed within its symmetry and searched for lower magnetic states in small cells. Those phases were picked from lists of known and predicted crystals by earlier calculations and learned potentials' estimates, so one may have been missed. Unmeasured cells that seem to be only the host with a little of the guest weren't counted."], "on HSE06": ["Our DFT code then relaxed the perfect cell and seven of the defect's structures in HSE06, on the same lattice but without dispersion forces. The perfect cell's atoms moved by up to 0.01 Å, which gained 0.01 eV, and the defect's structures were given the same moves beforehand. The valence-band top and the gap of 0.72 eV are HSE06's by our DFT code for the crystal's own cell, whose atoms were relaxed likewise, but on a k-mesh and with its symmetry kept. That hardly changed the gap.", "At each structure's end our DFT code searched for a lower electronic state, with the net spin free. The atoms were held in that search, so it can miss a state that is lower only once they have moved. For the states that count it found none more than 0.03 eV lower.", "With r²SCAN+rVV10, VASP also relaxed the states that are stable or nearly so in a larger supercell, of 100 atoms whose images lie 14.0 Å apart, and corrected them likewise. That changed their energies by −0.17 eV at +2, −0.18 eV at +1, −0.13 eV at 0, +0.03 eV at −1 and −0.03 eV at −2. In that cell they and the perfect crystal were last relaxed with four k-points in place of one, which by itself changed their energies by up to 0.20 eV, except that a state with a trapped or a widely spread carrier kept one, and takes that change from a state without it. One k-point had distorted the perfect crystal there, by 0.06 Å (root mean square), which the four undid. The first supercell keeps such a distortion, of 0.04 Å in r²SCAN+rVV10, so its structures are less sure. HSE06 wasn't run in that cell, and its energies at those charges are given the same changes. Any other charge takes the change of the nearest one that was repeated.", "As the Fermi level rises through the gap, the defect's charge goes from +1 to 0. (+1/0) isn't settled: at a charge of 0, a further electron may well be held like the one before it, but this method can't show by how much. It isn't known whether the defect can turn negative.", "Counting from the valence-band top, the study from r²SCAN+rVV10's energies, in the same gap, has (+1/−2) unsettled at 0.71 eV. Not all of that study's levels are settled.", "At a charge of +1, with three unpaired electrons and 79% of the atoms' spin on one W, it has 6 Te at 2.80 to 2.90 Å, where Ge had 6 Te at 2.81 to 3.24 Å, and lies 0.3 Å off the site.", "At a charge of −2 it can rearrange, but the best such structure that was found misses being stable by 0.13 eV where it comes nearest: it has 2 Ge at 2.64 Å and 6 Te at 2.79 to 3.07 Å, where Ge had 6 Te at 2.81 to 3.24 Å, and lies 0.7 Å off the site, and 2 Ge atoms have moved 1.0 Å towards the defect's site.", "The defect's own relaxation in HSE06 gained 0.01 eV at +4, 0.02 eV at +3, 0.01 eV at +2, 0.01 eV at +1, 0.01 eV at 0, 0.02 eV at −1 and 0.02 eV at −2.", "Where W has a partly filled d or f shell, its levels are less sure, since its starting structures and spins come from semilocal functionals, and a hybrid too can misplace such a shell.", "These further numbers aren't settled. By HSE06's own states, at +4, +3, +2, +1, 0, −1 and −2, (+1/0) lies 0.21 eV inside the conduction band. The energy of so spread an electron depends on the cell. At its one k-point, the perfect crystal's lowest empty level lies 0.38 eV above the conduction-band bottom, and the electron gains up to 0.10 eV by exchange with itself."], "on DD-RSH-CAM": ["Our DFT code then relaxed the perfect cell and seven of the defect's structures in DD-RSH-CAM, on the same lattice but without dispersion forces. The perfect cell's atoms moved by up to 0.01 Å, which gained 0.01 eV, and the defect's structures were given the same moves beforehand. The valence-band top and the gap of 0.54 eV are DD-RSH-CAM's by our DFT code for the crystal's own cell, whose atoms were relaxed likewise, but on a k-mesh and with its symmetry kept. That narrowed the gap by 0.01 eV. DD-RSH-CAM's share of exact exchange falls from 100% at short range to 3% at long range, which is the inverse of the crystal's electronic permittivity, and is half way between at 0.4 Å.", "At each structure's end our DFT code searched for a lower electronic state, with the net spin free. The atoms were held in that search, so it can miss a state that is lower only once they have moved. At a charge of 0 the state that counts is that search's, with four unpaired electrons, and lies 0.12 eV below the state with two unpaired electrons from which the search began, which is part of its gain on relaxing.", "With r²SCAN+rVV10, VASP also relaxed the states that are stable or nearly so in a larger supercell, of 100 atoms whose images lie 14.0 Å apart, and corrected them likewise. That changed their energies by −0.17 eV at +2, −0.18 eV at +1, −0.13 eV at 0, +0.03 eV at −1 and −0.03 eV at −2. In that cell they and the perfect crystal were last relaxed with four k-points in place of one, which by itself changed their energies by up to 0.20 eV, except that a state with a trapped or a widely spread carrier kept one, and takes that change from a state without it. One k-point had distorted the perfect crystal there, by 0.06 Å (root mean square), which the four undid. The first supercell keeps such a distortion, of 0.04 Å in r²SCAN+rVV10, so its structures are less sure. DD-RSH-CAM wasn't run in that cell, and its energies at those charges are given the same changes. Any other charge takes the change of the nearest one that was repeated.", "As the Fermi level rises through the gap, the defect's charge goes from +1 to 0. (+1/0) isn't settled: at a charge of 0, a further electron may well be held like the one before it, but this method can't show by how much. It isn't known whether the defect can turn negative.", "Counting from the valence-band top, the study from r²SCAN+rVV10's energies, in HSE06's gap of 0.7 eV, has (+1/−2) unsettled at 0.71 eV. Not all of that study's levels are settled.", "At a charge of +1, with three unpaired electrons and 79% of the atoms' spin on one W, it has 6 Te at 2.80 to 2.91 Å, where Ge had 6 Te at 2.82 to 3.22 Å, and lies 0.3 Å off the site.", "At a charge of −2 it can rearrange, but the best such structure that was found misses being stable by 0.43 eV where it comes nearest: it has 2 Ge at 2.66 Å and 6 Te at 2.78 to 3.07 Å, where Ge had 6 Te at 2.82 to 3.22 Å, and lies 0.7 Å off the site, and 2 Ge atoms have moved 1.0 Å towards the defect's site.", "The defect's own relaxation in DD-RSH-CAM gained 0.01 eV at +4, 0.01 eV at +3, 0.01 eV at +2, 0.01 eV at +1, 0.13 eV at 0, 0.01 eV at −1 and 0.01 eV at −2.", "Where W has a partly filled d or f shell, its levels are less sure, since its starting structures and spins come from semilocal functionals, and a hybrid too can misplace such a shell.", "These further numbers aren't settled. By DD-RSH-CAM's own states, at +4, +3, +2, +1, 0, −1 and −2, (+1/0) lies 0.11 eV inside the conduction band. The energy of so spread an electron depends on the cell. At its one k-point, the perfect crystal's lowest empty level lies 0.37 eV above the conduction-band bottom, and the electron gains up to 0.05 eV by exchange with itself."]}, "run_times": ["HSE06 single point, with a search for lower states, in our DFT code (50 atoms): 11 s on one H200.", "HSE06 relaxation, with a search for lower states, in our DFT code (50 atoms): 14 s on one H200.", "HSE06 band edges of the host in our DFT code, 2 runs (2 atoms): 5 to 11 s each on 16 vCPUs (AMD EPYC, Intel Xeon).", "HSE06 relaxation of the host's own cell in our DFT code (2 atoms): 12 s on 8 vCPUs (AMD EPYC).", "HSE06 relaxation, with a search for lower states, in our DFT code, 7 runs (50 atoms): 535 to 3,153 s each on 8 vCPUs (AMD EPYC, Intel Xeon).", "DD-RSH-CAM single point, with a search for lower states, in our DFT code (50 atoms): 24 s on one H200.", "DD-RSH-CAM relaxation, with a search for lower states, in our DFT code (50 atoms): 16 s on one H200.", "DD-RSH-CAM band edges of the host in our DFT code, 2 runs (2 atoms): 7 to 8 s each on 16 vCPUs (AMD EPYC).", "DD-RSH-CAM relaxation of the host's own cell in our DFT code (2 atoms): 9 s on 8 vCPUs (AMD EPYC).", "DD-RSH-CAM relaxation, with a search for lower states, in our DFT code, 7 runs (50 atoms): 451 to 1,533 s each on 8 vCPUs (AMD EPYC, Intel Xeon).", "HSE06 single point of a reference in our DFT code, 2 runs (1 to 2 atoms): 14 to 20 s each on 8 vCPUs (AMD EPYC).", "r²SCAN+rVV10 single point, with a search for lower states, in our DFT code, 3 runs (50 atoms): 72 to 402 s each on 8 vCPUs (AMD EPYC, Intel Xeon).", "r²SCAN+rVV10 single point of a reference in our DFT code, 2 runs (1 to 2 atoms): 4 to 5 s each on 8 vCPUs (AMD EPYC, Intel Xeon)."]}